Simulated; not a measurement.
{"material": "amorphous Pb₄₉Bi₂₈Ga₂₃ oxide", "family": "optical oxide films and glasses", "design": {"base": "Pb", "second": "Ga", "second_percent": 23, "third": "Bi", "third_percent": 28, "fourth": null, "fourth_percent": 0}, "nominal_atomic_percent": {"Bi": 12.42, "Ga": 10.2, "O": 55.65, "Pb": 21.73}, "method": "One cell of this glass, which learned potentials quenched from the melt and DFT then relaxed. One cell's values scatter about the glass's. Springs kept the hot anions from pairing. So fast a quench leaves more disorder than a real glass has, and the composition may really crystallise or unmix. VASP then calculated the cells in r²SCAN+rVV10 at one k-point, without spin. A cell counts as relaxed if no force is over 0.15 eV/Å. A learned potential proposes how the ions follow a strain or a field, and directions in which it slides are pinned. That can leave one cell's modulus a fifth too high. The moduli are Voigt's averages, an upper bound. Neighbours are counted within 1.32 times the cation's usual distance to its three nearest anions, and their means are over the cations. The mean bond length averages each kind of bond's median. The formation energy is from the elements' crystals and molecules, whose runs had their own cutoff and k-meshes, with no correction. The electrons' responses are plain r²SCAN's. The spectrum is of independent electrons on a finer mesh, with the empty bands raised by HSE06's shift. Tauc's line is fitted where α is 30,000 to 200,000 per cm, and no gap is given where it ends well below the cells' lowest transitions. The index is at 633 nm, from ε∞ in a finite field, with that spectrum's dispersion.", "check_against_measurements": {"summary": "Against measurements on dense films and bulk glasses of oxides and oxynitrides, this method's mean error, and its root-mean-square error in a change, were: density 1% low and 5% (45 cases); Young's modulus 18% low and 21% (29 cases); index 1% high and 3% (34 cases); dielectric constant κ 3% low and 37% (76 cases); Tauc gap 13% low and 23% (31 cases, and 1 with no value). Over amorphous materials of all sorts, they were 1% high and 2% for 50 bond lengths, and 1% high and 13% for 53 coordination numbers. No formation energy or thermal conductivity was compared.", "properties": {"density": {"bar": "met", "least_change_taken_as_resolved": "12%"}, "Young's modulus": {"bar": "missed, with an error in a change of 21% (23% among films), against a bar of 11% and 64% for predicting no change", "least_change_taken_as_resolved": "26%"}, "refractive index": {"bar": "missed, with an error in a change of 4.1% among films, against a bar of 3.5% and 19% for predicting no change", "least_change_taken_as_resolved": "7%"}, "dielectric constant κ": {"bar": "missed, with an error in a change of 37% (45% among films), against a bar of 15% and 90% for predicting no change", "least_change_taken_as_resolved": "57%"}, "Tauc gap": {"bar": "missed, with an error in a change of 23%, against a bar of 9% and 39% for predicting no change", "least_change_taken_as_resolved": "26%"}, "mean bond length": {"bar": "missed, with an error in a change of 2.7% among films, against a bar of 2% and 22% for predicting no change", "least_change_taken_as_resolved": "4%"}, "mean coordination number": {"bar": "missed, with an error in a change of 13% (15% among films), against a bar of 10% and 69% for predicting no change", "least_change_taken_as_resolved": "17%"}}}, "atoms_in_the_cell": {"Bi": 12, "Ga": 10, "O": 54, "Pb": 21}, "density_g_per_cm3": 7.773, "youngs_modulus_gpa": 37.765, "mean_coordination": 4.116, "mean_bond_length_angstrom": 2.191, "formation_energy_ev_per_atom": -1.41, "static_dielectric_constant": 18.796, "refractive_index": 2.326, "tauc_gap_ev": 2.874, "bulk_modulus_gpa": 30.252, "shear_modulus_gpa": 14.616, "electronic_dielectric_constant": 4.954, "hse06_gap_between_levels_at_gamma_ev": 3.124, "failures": [], "structure_from_the_learned_potential": {"cubic_cell_side_angstrom": 12.305, "positions_angstrom": {"Bi": [[1.439, 0.327, 1.409], [11.52, 6.167, 4.767], [6.405, 8.898, 8.646], [8.742, 6.089, 9.444], [4.193, 4.52, 3.959], [0.461, 2.922, 3.824], [8.418, 8.141, 5.916], [2.0, 1.934, 10.513], [1.25, 8.284, 0.741], [9.85, 8.162, 12.004], [6.213, 11.258, 5.227], [11.62, 4.321, 7.622]], "Ga": [[4.193, 6.91, 7.063], [3.261, 1.149, 4.484], [11.672, 5.742, 1.433], [9.411, 10.167, 9.321], [2.39, 7.593, 4.287], [0.885, 11.69, 4.605], [3.451, 7.739, 10.062], [3.178, 10.455, 3.135], [2.86, 4.842, 8.911], [9.367, 2.55, 5.52]], "O": [[7.732, 3.078, 4.796], [7.684, 10.799, 9.28], [3.148, 7.937, 8.273], [9.95, 5.292, 1.585], [4.424, 4.201, 1.899], [2.516, 2.972, 12.265], [5.223, 8.291, 10.397], [5.114, 10.179, 7.683], [8.233, 4.05, 10.072], [12.027, 7.419, 2.287], [2.724, 5.886, 3.61], [1.622, 0.916, 5.306], [0.229, 4.279, 5.419], [3.176, 0.356, 11.188], [8.086, 6.731, 11.38], [10.066, 10.288, 7.582], [9.376, 3.855, 6.845], [0.226, 6.359, 12.151], [8.32, 6.309, 4.846], [5.999, 7.242, 7.187], [0.118, 0.025, 11.986], [3.24, 5.954, 10.376], [10.613, 2.263, 4.184], [3.178, 0.062, 2.977], [5.879, 3.024, 11.524], [5.016, 10.31, 3.696], [5.016, 0.975, 4.997], [0.727, 7.597, 5.01], [1.016, 4.899, 8.912], [2.288, 10.617, 1.286], [2.074, 10.308, 4.628], [10.71, 5.404, 9.563], [3.623, 7.996, 5.64], [2.54, 8.928, 11.15], [11.972, 9.37, 12.14], [0.511, 4.469, 2.157], [2.886, 2.921, 3.991], [9.766, 8.388, 9.818], [7.416, 9.346, 4.574], [9.004, 8.245, 2.151], [11.282, 6.254, 6.889], [11.693, 11.129, 5.538], [3.386, 3.088, 9.403], [8.859, 9.991, 12.152], [7.494, 0.009, 3.905], [3.13, 8.54, 2.849], [0.108, 12.046, 2.934], [10.401, 8.347, 5.098], [9.433, 0.798, 6.15], [3.732, 5.187, 7.339], [8.465, 1.244, 11.166], [6.042, 8.479, 1.256], [10.503, 11.383, 10.205], [6.822, 1.724, 8.793]], "Pb": [[5.709, 3.605, 9.366], [7.566, 10.007, 1.763], [8.206, 6.158, 2.455], [4.503, 2.165, 0.725], [0.175, 6.753, 9.881], [8.003, 3.253, 12.171], [10.004, 12.086, 12.244], [10.886, 9.182, 3.004], [3.922, 10.576, 11.945], [3.024, 9.844, 7.04], [11.076, 12.278, 7.384], [6.47, 1.852, 3.491], [2.46, 5.058, 0.882], [5.346, 8.079, 3.493], [8.967, 2.139, 9.021], [6.586, 0.128, 10.315], [0.36, 10.757, 10.491], [5.895, 6.842, 12.077], [11.889, 9.051, 6.704], [9.979, 0.02, 4.008], [7.342, 4.767, 6.22]]}}, "structure_relaxed_by_dft": {"cubic_cell_side_angstrom": 12.162, "positions_angstrom": {"Bi": [[1.522, 0.382, 1.342], [11.309, 6.079, 4.704], [6.385, 8.795, 8.568], [8.66, 6.002, 9.342], [4.076, 4.51, 3.913], [0.419, 2.849, 3.799], [8.458, 8.142, 5.964], [1.984, 1.8, 10.249], [1.264, 8.236, 0.774], [9.738, 7.987, 11.954], [6.325, 11.275, 5.315], [11.446, 4.216, 7.541]], "Ga": [[4.139, 6.852, 6.935], [3.216, 1.145, 4.58], [11.54, 5.678, 1.414], [9.32, 9.952, 9.256], [2.321, 7.549, 4.173], [0.808, 11.55, 4.5], [3.398, 7.659, 9.903], [3.174, 10.346, 3.134], [2.861, 4.722, 8.712], [9.088, 2.47, 5.49]], "O": [[7.566, 3.132, 4.657], [7.609, 10.652, 9.19], [3.109, 7.934, 8.118], [9.785, 5.318, 1.493], [4.298, 4.093, 1.85], [2.425, 2.864, 12.023], [5.137, 8.29, 10.301], [5.184, 10.107, 7.5], [8.207, 3.978, 10.072], [11.895, 7.331, 2.335], [2.586, 5.838, 3.471], [1.58, 0.812, 5.381], [0.193, 4.212, 5.406], [3.228, 0.285, 10.987], [7.959, 6.672, 11.277], [9.838, 9.993, 7.44], [9.119, 3.714, 6.883], [0.219, 6.345, 11.999], [8.334, 6.277, 4.829], [5.951, 7.153, 7.065], [0.262, 0.147, 11.691], [3.271, 5.859, 10.164], [10.407, 2.231, 4.201], [3.15, 0.082, 3.042], [5.831, 3.042, 11.404], [4.938, 10.246, 3.951], [4.978, 1.061, 5.083], [0.748, 7.412, 5.071], [1.021, 4.794, 8.771], [2.297, 10.508, 1.28], [1.873, 10.055, 4.454], [10.621, 5.286, 9.514], [3.615, 7.933, 5.497], [2.498, 8.811, 11.041], [11.829, 9.335, 12.034], [0.462, 4.331, 2.087], [2.777, 2.89, 4.04], [9.715, 8.168, 9.713], [7.514, 9.422, 4.621], [8.848, 8.179, 2.132], [11.026, 6.179, 6.848], [11.444, 10.954, 5.369], [3.44, 2.997, 9.206], [8.735, 9.844, 11.935], [7.355, 0.097, 3.69], [3.209, 8.452, 2.779], [0.094, 12.068, 2.844], [10.377, 8.25, 5.026], [9.063, 0.664, 6.003], [3.668, 5.115, 7.105], [8.425, 1.196, 11.182], [5.902, 8.423, 1.266], [10.433, 11.215, 10.03], [6.813, 1.663, 8.763]], "Pb": [[5.718, 3.571, 9.238], [7.434, 9.954, 1.679], [8.047, 6.084, 2.511], [4.448, 2.07, 0.632], [0.177, 6.699, 9.708], [7.939, 3.232, 0.006], [10.014, 11.879, 12.126], [10.747, 9.154, 2.967], [4.002, 10.374, 11.836], [3.09, 9.84, 6.84], [10.765, 12.046, 7.218], [6.247, 1.911, 3.395], [2.42, 4.95, 0.76], [5.365, 8.066, 3.642], [8.96, 2.104, 9.022], [6.552, 0.114, 10.311], [0.448, 10.597, 10.31], [5.781, 6.756, 11.981], [11.893, 8.919, 6.6], [9.752, 0.051, 3.814], [7.171, 4.802, 6.145]]}}, "run_times": ["melt and quench on the learned potential PET-MAD-S 1.6 (with VASP's single points, to correct its pressure), 6 runs (97 to 99 atoms): 6,489 to 8,166 s each on 4 vCPUs (AMD EPYC).", "r²SCAN+rVV10 relaxation in VASP, 6 runs (97 to 99 atoms): 2,520 to 9,710 s each on 16 vCPUs (AMD EPYC, Intel Xeon).", "r²SCAN response to a field in VASP, 3 runs (97 to 99 atoms): 2,571 to 4,457 s each on 16 vCPUs (AMD EPYC, Intel Xeon).", "r²SCAN response to a field in VASP (again, by damped steps, as the Born charges had missed their sum rule), with no result, 2 runs: 5,114 to 7,546 s each on 16 vCPUs (AMD EPYC).", "r²SCAN+rVV10 elastic constants in VASP, 6 runs (97 to 99 atoms): 2,502 to 3,547 s each on 16 vCPUs (AMD EPYC, Intel Xeon).", "HSE06 levels in VASP, 4 runs (97 to 99 atoms): 284 to 557 s each on 16 vCPUs (AMD EPYC).", "r²SCAN optical spectrum in VASP, 4 runs (97 to 99 atoms): 820 to 1,551 s each on 16 vCPUs (AMD EPYC, Intel Xeon).", "r²SCAN response to a field in VASP (again, by damped steps, as the Born charges had missed their sum rule) (97 atoms): 2,926 s on 16 vCPUs (Intel Xeon).", "r²SCAN+rVV10 force constants in VASP, 2 runs (97 to 99 atoms): 1,605 to 1,966 s each on 16 vCPUs (AMD EPYC).", "r²SCAN response to a field in VASP, with no result: 20,868 s on 16 vCPUs (AMD EPYC)."]}